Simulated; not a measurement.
{"material": "amorphous Zn₇₃In₁₃Hf₉Sn₅ oxide", "family": "amorphous oxide semiconductors", "design": {"base": "Zn", "second": "Sn", "second_percent": 5, "third": "In", "third_percent": 13, "fourth": "Hf", "fourth_percent": 9}, "nominal_atomic_percent": {"Hf": 4.08, "In": 5.9, "O": 54.65, "Sn": 2.27, "Zn": 33.11}, "method": "One cell of this glass, which learned potentials quenched from the melt and DFT then relaxed. One cell's values scatter about the glass's. Springs kept the hot anions from pairing. So fast a quench leaves more disorder than a real glass has, and the composition may really crystallise or unmix. VASP then calculated the cells in r²SCAN+rVV10 at one k-point, without spin. A cell counts as relaxed if no force is over 0.15 eV/Å. A learned potential proposes how the ions follow a strain or a field, and directions in which it slides are pinned. That can leave one cell's modulus a fifth too high. The moduli are Voigt's averages, an upper bound. Neighbours are counted within 1.32 times the cation's usual distance to its three nearest anions, and their means are over the cations. The mean bond length averages each kind of bond's median. The formation energy is from the elements' crystals and molecules, whose runs had their own cutoff and k-meshes, with no correction. The electrons' responses are plain r²SCAN's. ε∞ is from our DFT code, by perturbation theory on a 3×3×3 mesh, with the cells as VASP had relaxed them. The ions' part of κ is VASP's, with Born charges from a finite field at one k-point. The spectrum is VASP's, of independent electrons on a 3×3×3 mesh, with the empty bands raised by HSE06's shift. Tauc's line is fitted where α is 30,000 to 200,000 per cm, and no gap is given where it ends well below the cells' lowest transitions. The index is at 633 nm, from our DFT code's ε∞, with that spectrum's dispersion.", "check_against_measurements": {"summary": "Against measurements on dense films and bulk glasses of oxides and oxynitrides, this method's mean error, and its root-mean-square error in a change, were: density 1% low and 5% (45 cases); Young's modulus 18% low and 21% (29 cases); index 1% high and 3% (34 cases); dielectric constant κ 3% low and 37% (76 cases); Tauc gap 13% low and 23% (31 cases, and 1 with no value). Over amorphous materials of all sorts, they were 1% high and 2% for 50 bond lengths, and 1% high and 13% for 53 coordination numbers. No formation energy or thermal conductivity was compared. Those cases had ε∞ from VASP's finite field at one k-point, so the index and κ with our DFT code's ε∞ haven't been compared with measurements.", "properties": {"density": {"bar": "met", "least_change_taken_as_resolved": "12%"}, "Young's modulus": {"bar": "missed, with an error in a change of 21% (23% among films), against a bar of 11% and 64% for predicting no change", "least_change_taken_as_resolved": "26%"}, "refractive index": {"bar": "missed, with an error in a change of 4.1% among films, against a bar of 3.5% and 19% for predicting no change", "least_change_taken_as_resolved": "7%"}, "dielectric constant κ": {"bar": "missed, with an error in a change of 37% (45% among films), against a bar of 15% and 90% for predicting no change", "least_change_taken_as_resolved": "57%"}, "mean bond length": {"bar": "missed, with an error in a change of 2.7% among films, against a bar of 2% and 22% for predicting no change", "least_change_taken_as_resolved": "4%"}, "mean coordination number": {"bar": "missed, with an error in a change of 13% (15% among films), against a bar of 10% and 69% for predicting no change", "least_change_taken_as_resolved": "17%"}}}, "atoms_in_the_cell": {"Hf": 4, "In": 6, "O": 54, "Sn": 2, "Zn": 33}, "density_g_per_cm3": 6.367, "youngs_modulus_gpa": 103.072, "mean_coordination": 4.578, "mean_bond_length_angstrom": 2.025, "formation_energy_ev_per_atom": -1.845, "static_dielectric_constant": 14.638, "refractive_index": 2.117, "bulk_modulus_gpa": 113.631, "shear_modulus_gpa": 38.208, "electronic_dielectric_constant": 4.264, "hse06_gap_between_levels_at_gamma_ev": 2.605, "failures": [], "structure_from_the_learned_potential": {"cubic_cell_side_angstrom": 10.691, "positions_angstrom": {"Hf": [[3.575, 10.292, 6.941], [10.053, 3.92, 3.691], [9.027, 10.476, 3.066], [8.11, 1.551, 0.009]], "In": [[4.256, 1.291, 2.331], [9.225, 2.32, 6.288], [0.522, 8.253, 8.232], [7.976, 4.791, 0.804], [5.09, 3.164, 10.58], [1.715, 6.398, 3.366]], "O": [[5.038, 1.004, 6.704], [9.925, 8.985, 4.398], [5.62, 7.374, 2.765], [8.744, 5.143, 2.662], [4.806, 6.511, 6.797], [8.224, 8.063, 2.128], [10.239, 1.264, 0.183], [4.513, 9.451, 8.582], [3.158, 3.13, 4.889], [1.273, 6.9, 9.559], [0.789, 3.572, 2.372], [3.632, 6.102, 4.062], [7.81, 0.793, 6.439], [7.454, 8.573, 7.585], [6.542, 8.422, 0.058], [6.808, 5.722, 8.771], [8.994, 3.467, 10.231], [2.144, 8.485, 3.798], [10.485, 9.817, 6.974], [5.842, 3.962, 6.366], [0.341, 2.819, 5.264], [8.928, 6.327, 10.325], [4.006, 3.504, 1.769], [5.608, 1.646, 3.904], [7.078, 2.777, 1.323], [9.771, 9.115, 9.621], [7.805, 0.011, 1.391], [3.977, 3.989, 9.062], [2.186, 9.482, 0.343], [10.61, 9.799, 1.995], [7.537, 6.774, 5.276], [8.897, 4.317, 7.053], [1.157, 4.24, 10.322], [0.225, 5.515, 4.614], [7.547, 0.258, 9.224], [0.45, 6.758, 1.769], [6.047, 4.793, 3.661], [2.519, 0.526, 8.424], [10.238, 1.847, 8.06], [2.05, 0.292, 5.69], [6.721, 2.675, 9.285], [4.894, 9.224, 5.556], [1.503, 4.994, 7.383], [7.236, 9.835, 3.832], [2.96, 6.043, 1.501], [5.91, 5.239, 0.71], [4.562, 9.838, 2.45], [9.795, 7.077, 7.216], [4.61, 1.137, 0.274], [3.896, 6.804, 9.628], [2.151, 0.985, 2.644], [8.269, 3.361, 4.642], [2.268, 8.551, 6.99], [9.636, 1.635, 3.187]], "Sn": [[4.702, 5.483, 2.35], [6.406, 9.151, 2.017]], "Zn": [[10.508, 5.401, 6.624], [8.604, 8.194, 0.178], [2.01, 9.72, 2.301], [2.584, 7.543, 0.198], [0.464, 1.701, 1.846], [3.472, 10.606, 10.012], [0.276, 10.099, 0.06], [7.94, 4.111, 8.686], [10.081, 7.924, 2.714], [8.281, 6.912, 8.424], [5.19, 4.935, 7.972], [5.715, 6.721, 10.134], [2.437, 5.189, 9.075], [4.161, 8.359, 3.95], [2.228, 4.115, 1.211], [0.094, 2.85, 9.583], [4.85, 2.529, 5.51], [6.34, 9.414, 9.07], [6.512, 1.429, 7.853], [2.038, 3.881, 6.101], [6.131, 7.843, 6.274], [3.644, 7.564, 7.914], [1.05, 9.286, 5.318], [4.729, 5.222, 5.314], [0.088, 5.89, 0.047], [6.89, 3.001, 3.275], [7.481, 4.845, 5.719], [7.42, 6.505, 3.347], [0.911, 0.704, 7.44], [8.775, 10.192, 7.84], [1.826, 1.746, 4.43], [6.26, 0.12, 5.162], [8.94, 8.073, 5.773]]}}, "structure_relaxed_by_dft": {"cubic_cell_side_angstrom": 10.673, "positions_angstrom": {"Hf": [[3.559, 10.292, 6.93], [10.036, 3.912, 3.678], [9.018, 10.445, 3.084], [8.1, 1.545, 0.021]], "In": [[4.242, 1.311, 2.337], [9.21, 2.316, 6.271], [0.522, 8.242, 8.214], [7.956, 4.8, 0.815], [5.1, 3.163, 10.574], [1.708, 6.383, 3.357]], "O": [[5.023, 1.018, 6.708], [9.9, 8.958, 4.394], [5.572, 7.375, 2.775], [8.737, 5.14, 2.668], [4.823, 6.5, 6.779], [8.183, 8.023, 2.118], [10.212, 1.246, 0.186], [4.483, 9.424, 8.564], [3.162, 3.11, 4.82], [1.261, 6.892, 9.543], [0.786, 3.57, 2.349], [3.598, 6.026, 4.056], [7.797, 0.794, 6.431], [7.455, 8.564, 7.571], [6.518, 8.41, 0.057], [6.802, 5.701, 8.76], [8.997, 3.463, 10.261], [2.143, 8.456, 3.785], [10.456, 9.794, 6.948], [5.856, 3.947, 6.358], [0.352, 2.83, 5.274], [8.908, 6.317, 10.309], [3.996, 3.504, 1.768], [5.604, 1.635, 3.9], [7.051, 2.769, 1.328], [9.741, 9.095, 9.59], [7.798, 0.011, 1.404], [3.982, 3.948, 9.045], [2.178, 9.46, 0.335], [10.576, 9.756, 1.991], [7.527, 6.776, 5.274], [8.914, 4.308, 7.058], [1.164, 4.222, 10.267], [0.241, 5.49, 4.616], [7.517, 0.259, 9.227], [0.424, 6.712, 1.779], [6.048, 4.799, 3.648], [2.49, 0.531, 8.418], [10.171, 1.811, 8.062], [2.041, 0.286, 5.672], [6.733, 2.675, 9.289], [4.875, 9.224, 5.561], [1.607, 5.079, 7.308], [7.224, 9.797, 3.836], [2.947, 6.043, 1.481], [5.897, 5.241, 0.715], [4.548, 9.844, 2.445], [9.785, 7.056, 7.212], [4.591, 1.146, 0.28], [3.887, 6.767, 9.586], [2.145, 0.975, 2.624], [8.262, 3.364, 4.641], [2.258, 8.543, 6.972], [9.644, 1.623, 3.214]], "Sn": [[4.679, 5.475, 2.349], [6.387, 9.136, 2.018]], "Zn": [[10.529, 5.389, 6.641], [8.584, 8.182, 0.177], [1.99, 9.695, 2.295], [2.588, 7.535, 0.176], [0.466, 1.701, 1.831], [3.463, 10.596, 9.996], [0.267, 10.061, 0.062], [7.96, 4.103, 8.693], [10.028, 7.872, 2.719], [8.266, 6.891, 8.404], [5.188, 4.908, 7.956], [5.705, 6.71, 10.101], [2.461, 5.179, 9.05], [4.148, 8.381, 3.946], [2.228, 4.105, 1.182], [0.091, 2.825, 9.569], [4.836, 2.531, 5.501], [6.315, 9.406, 9.049], [6.498, 1.448, 7.844], [2.041, 3.935, 5.994], [6.125, 7.851, 6.265], [3.633, 7.54, 7.872], [1.044, 9.253, 5.308], [4.77, 5.235, 5.295], [0.089, 5.866, 0.041], [6.882, 2.994, 3.284], [7.498, 4.856, 5.734], [7.393, 6.491, 3.353], [0.896, 0.714, 7.409], [8.774, 10.201, 7.862], [1.807, 1.735, 4.41], [6.259, 0.126, 5.165], [8.914, 8.089, 5.8]]}}, "run_times": ["r²SCAN response to a field in our DFT code, 4 runs (99 to 102 atoms): 32 to 37 s each on one H100."]}